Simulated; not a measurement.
{"material": "amorphous SiO₂/largely crystalline HfO₂ with an oxide layer of 50% Hg and 50% Lu", "family": "dipole layers between amorphous silica and largely crystalline hafnia", "design": {"dopant": "Lu", "codopant": "Hg", "share": 50}, "added_cations_1e14_per_cm2": {"Hg": 3.63, "Lu": 3.63}, "method": "Learned potentials made this structure. NEP89 quenched the two films, and PET-MAD relaxed them, and then, with every mass set to 25 u, melted the middle of the stack at 5000 K, held it at 3200 K for 4.5 ps, cooled it to 1400 K in 9 ps and then to 100 K, and relaxed it. r²SCAN at 500 eV (PAW, Γ point, dipole correction) then relaxed it for up to 12 steps, towards 0.12 eV/Å. Atoms tagged 0 stayed where the potentials put them, and those tagged 2 moved as one body. The undoped stacks' and crystalline oxides' values were calculated beforehand in the DFT code, with the same PAW files. A threshold shift is the vacuum step of a blank, which is the same stack with a layer of HfO₂, less this stack's.", "check_against_measurements": "This method missed its check: for six elements, differences between mean shifts were 0.32 V off, where 0.25 was allowed and predicting no change gives 0.44. That supports a large change's direction, and not its size. The other quantities are unchecked. No measured shift was compared for Hg. No measured shift was compared for Lu.", "limits": "There is no silicon channel, gate metal or fixed charge, and the layer was put at the interface by hand. The potentials have no explicit long-range electrostatics. PET-MAD's energies favour large dipoles more than r²SCAN's do, so it probably exaggerates differences between layers. The slab's free faces can set its gap. The melt's height is fixed by an assumed volume for each oxide, which the added thickness mostly repeats.", "note": "This is one small glass. Its step scatters from glass to glass by 0.6 to 1.2 V, depending on the layer, so only the mean of many is a prediction. A state's shares are as the DFT code divides it among the atoms, and another division would give other shares.", "zero_of_the_shifts": "The blank only adds HfO₂ to HfO₂, which should shift nothing, yet its vacuum step lies 0.26 ± 0.05 V from that of the stack with no layer, for an unknown cause. So the zero of these shifts is unsure by about that much, and those from the blank were mostly more negative than the measured ones.", "r2SCAN": {"vacuum_step_hafnia_less_silica_eV": -2.092, "slab_gap_eV": 0.356, "highest_filled_state_shares": {"O": 0.85, "Si": 0.01, "Hf": 0.0, "Hg": 0.09, "Lu": 0.04}, "lowest_empty_state_shares": {"O": 0.95, "Si": 0.0, "Hf": 0.04, "Hg": 0.0, "Lu": 0.01}, "threshold_shift_V": 0.989, "largest_force_left_eV_per_angstrom": 2.458, "dopants": {"Hg": {"effective_coordination_number": 1.69, "oxygen_bond_angstrom": 2.114, "share_of_its_oxygens_on_Si": 0.62, "share_of_its_oxygens_on_Hf": 0.25}, "Lu": {"effective_coordination_number": 5.17, "oxygen_bond_angstrom": 2.197, "share_of_its_oxygens_on_Si": 0.41, "share_of_its_oxygens_on_Hf": 0.47}}, "Si_O_Si_bridges": 43, "oxygens_on_one_Si": 10, "O_O_bonds": 1}, "structure_from_the_learned_potentials": {"cell_angstrom": [10.5, 10.5, 29.0], "elements": "O Si O Si O O Si Si O Si O Si O O O O Si O O O O Si Si O O O Si O O O O O Si O O O O Si O O O O Si O O Si Si Si O O O Si O O Si O O O O O O Si Si O O O O O Si Si Si Si O O O O O Hf O Hf O Hf O O O O Hf O O O Hf O O O Hf Hf O O O O O Hf O O O Hf O O O O O Hf Hf Hf Hf Hf Hf O O Hf O O O O Hf Hf O Hf O O Hf O Hf O O O O Hf Hf Hf O O O O O Hg O O O O O O O O Hg O Lu Hg Hg Lu Lu Lu", "tags": "110001111000001110101000011001101010100010010100000011001001111111111100121211121111221212211211111221221222122112122122212212122222111122121211111111111111111111", "positions_angstrom": [[10.076, 9.907, 12.405], [7.063, 4.332, 11.835], [5.775, 4.204, 5.597], [0.482, 7.724, 6.24], [7.397, 4.171, 7.607], [2.37, 3.827, 10.057], [6.638, 1.715, 11.198], [0.82, 8.926, 12.344], [6.78, 9.595, 13.903], [7.151, 4.893, 6.16], [1.87, 5.605, 8.476], [2.647, 4.184, 8.486], [4.549, 8.046, 6.498], [10.038, 4.964, 7.472], [6.766, 2.238, 9.631], [6.431, 5.504, 10.869], [6.309, 6.825, 9.964], [0.224, 9.252, 5.696], [7.728, 7.575, 9.61], [6.677, 8.81, 7.611], [6.035, 3.05, 11.889], [1.114, 0.074, 6.149], [10.056, 5.0, 5.841], [2.691, 8.866, 8.402], [0.391, 0.531, 7.517], [0.298, 7.427, 12.617], [0.793, 6.035, 13.279], [0.072, 7.45, 7.816], [1.223, 1.496, 5.368], [0.01, 5.42, 10.012], [0.238, 3.069, 11.384], [8.544, 4.627, 5.336], [2.525, 9.678, 9.831], [0.797, 4.043, 5.36], [2.265, 0.771, 15.547], [3.434, 2.932, 5.652], [6.745, 10.056, 9.892], [5.918, 7.465, 7.129], [4.088, 4.281, 7.751], [10.306, 6.548, 5.358], [4.046, 9.713, 10.352], [8.363, 1.619, 7.702], [0.286, 5.98, 8.496], [1.628, 5.239, 12.108], [2.669, 10.062, 6.202], [5.675, 10.104, 14.941], [9.507, 0.617, 8.324], [7.537, 9.067, 8.957], [5.611, 6.534, 8.422], [2.092, 7.518, 6.188], [8.942, 9.605, 8.429], [4.738, 3.371, 6.554], [7.211, 4.667, 13.422], [9.707, 1.455, 9.724], [7.131, 2.637, 8.092], [1.788, 3.089, 7.614], [7.317, 2.781, 17.697], [5.706, 2.26, 7.325], [6.842, 6.506, 6.192], [4.144, 9.821, 14.4], [5.69, 0.495, 11.753], [9.293, 2.428, 10.968], [5.514, 9.606, 10.88], [5.654, 7.964, 10.99], [1.706, 6.295, 14.596], [1.631, 8.848, 10.912], [1.798, 9.366, 13.6], [2.083, 0.724, 9.862], [2.608, 9.803, 14.927], [1.039, 4.419, 10.877], [1.808, 2.898, 5.976], [3.081, 8.616, 6.836], [0.383, 0.485, 17.944], [2.083, 8.977, 23.66], [5.671, 0.095, 20.003], [5.583, 8.974, 23.656], [3.876, 2.558, 17.703], [0.474, 6.517, 19.069], [5.477, 3.809, 15.916], [3.834, 2.577, 23.222], [5.563, 2.603, 19.612], [3.864, 1.371, 19.473], [2.458, 7.857, 19.196], [9.093, 3.852, 16.173], [3.836, 4.047, 21.831], [7.335, 4.045, 21.84], [5.564, 3.885, 17.963], [2.092, 6.534, 23.604], [5.354, 7.717, 19.178], [0.332, 4.05, 21.843], [7.332, 2.572, 23.226], [4.011, 5.197, 18.003], [3.892, 10.291, 18.15], [9.082, 6.533, 23.611], [3.81, 6.449, 19.553], [0.286, 1.734, 19.56], [2.048, 0.107, 19.984], [7.37, 0.258, 17.949], [2.07, 5.31, 20.003], [2.086, 3.725, 23.652], [7.337, 1.32, 21.64], [5.843, 9.415, 18.232], [3.841, 6.575, 21.646], [0.325, 1.324, 21.645], [0.132, 8.433, 18.577], [5.586, 5.164, 22.128], [0.33, 9.295, 21.846], [7.336, 6.573, 21.649], [1.612, 5.836, 17.563], [3.832, 9.295, 21.839], [9.081, 3.724, 23.66], [8.855, 4.184, 18.136], [2.286, 3.944, 18.05], [3.834, 7.826, 23.232], [1.951, 9.499, 18.2], [0.333, 7.828, 23.239], [9.083, 5.165, 22.136], [7.739, 8.305, 18.604], [5.584, 1.281, 23.592], [7.333, 7.825, 23.236], [3.832, 1.32, 21.64], [0.302, 3.454, 18.315], [7.335, 9.292, 21.841], [5.584, 6.531, 23.605], [9.152, 9.662, 17.895], [0.331, 2.577, 23.23], [8.937, 1.616, 14.577], [5.584, 10.409, 22.123], [0.335, 6.576, 21.654], [9.081, 8.976, 23.664], [2.081, 10.412, 22.128], [5.58, 3.723, 23.652], [7.204, 6.606, 19.503], [9.697, 5.989, 17.59], [8.945, 2.766, 19.734], [9.057, 5.608, 19.955], [2.081, 1.285, 23.596], [9.081, 10.412, 22.129], [7.353, 1.537, 19.507], [2.086, 5.166, 22.13], [2.209, 2.577, 19.647], [9.079, 1.282, 23.603], [9.112, 0.223, 19.95], [5.592, 5.347, 20.079], [5.775, 1.219, 15.224], [5.681, 5.835, 14.394], [10.106, 5.164, 13.879], [2.393, 8.803, 16.218], [3.216, 2.405, 13.332], [8.182, 1.463, 11.752], [5.758, 9.194, 16.297], [1.893, 3.528, 16.081], [8.409, 3.837, 11.034], [9.308, 9.523, 15.988], [0.347, 1.763, 15.339], [7.068, 5.34, 17.99], [8.774, 10.101, 14.039], [2.682, 1.577, 11.641], [3.642, 6.996, 15.38], [0.325, 5.142, 15.882], [7.395, 2.922, 15.304], [3.786, 2.424, 15.282]]}, "structure_after_r2SCAN": {"cell_angstrom": [10.5, 10.5, 29.0], "elements": "O Si O Si O O Si Si O Si O Si O O O O Si O O O O Si Si O O O Si O O O O O Si O O O O Si O O O O Si O O Si Si Si O O O Si O O Si O O O O O O Si Si O O O O O Si Si Si Si O O O O O Hf O Hf O Hf O O O O Hf O O O Hf O O O Hf Hf O O O O O Hf O O O Hf O O O O O Hf Hf Hf Hf Hf Hf O O Hf O O O O Hf Hf O Hf O O Hf O Hf O O O O Hf Hf Hf O O O O O Hg O O O O O O O O Hg O Lu Hg Hg Lu Lu Lu", "tags": "110001111000001110101000011001101010100010010100000011001001111111111100121211121111221212211211111221221222122112122122212212122222111122121211111111111111111111", "positions_angstrom": [[10.627, 10.367, 12.088], [7.18, 4.419, 11.708], [5.775, 4.204, 5.597], [0.482, 7.724, 6.24], [7.397, 4.171, 7.607], [2.365, 3.836, 10.059], [6.662, 1.792, 11.194], [1.224, 9.229, 12.184], [7.084, 9.723, 13.509], [7.151, 4.893, 6.16], [1.87, 5.605, 8.476], [2.647, 4.184, 8.486], [4.549, 8.046, 6.498], [10.038, 4.964, 7.472], [6.731, 2.247, 9.624], [6.396, 5.589, 10.873], [6.23, 6.895, 9.954], [0.224, 9.252, 5.696], [7.679, 7.589, 9.645], [6.677, 8.81, 7.611], [6.149, 3.148, 11.921], [1.114, 0.074, 6.149], [10.056, 5.0, 5.841], [2.691, 8.866, 8.402], [0.391, 0.531, 7.517], [0.396, 7.818, 12.3], [0.859, 6.413, 12.965], [0.072, 7.45, 7.816], [1.223, 1.496, 5.368], [-0.023, 5.458, 10.008], [0.248, 3.167, 11.433], [8.544, 4.627, 5.336], [2.855, 9.845, 9.69], [0.797, 4.043, 5.36], [2.624, 0.931, 15.339], [3.434, 2.932, 5.652], [7.047, 10.085, 10.072], [5.918, 7.465, 7.129], [4.088, 4.281, 7.751], [10.306, 6.548, 5.358], [4.483, 10.133, 9.59], [8.363, 1.619, 7.702], [0.286, 5.98, 8.496], [1.727, 5.486, 11.924], [2.669, 10.062, 6.202], [6.026, 10.289, 14.576], [9.507, 0.617, 8.324], [7.537, 9.067, 8.957], [5.611, 6.534, 8.422], [2.092, 7.518, 6.188], [8.942, 9.605, 8.429], [4.738, 3.371, 6.554], [7.559, 4.774, 13.246], [9.766, 1.498, 9.696], [7.131, 2.637, 8.092], [1.788, 3.089, 7.614], [7.656, 2.997, 17.463], [5.706, 2.26, 7.325], [6.842, 6.506, 6.192], [4.471, 9.995, 14.1], [5.631, 0.606, 11.686], [9.35, 2.481, 10.905], [5.584, 9.758, 10.733], [5.481, 8.102, 10.865], [1.748, 6.67, 14.304], [2.396, 9.021, 11.047], [2.019, 9.491, 13.59], [2.169, 0.797, 9.776], [3.006, 9.931, 14.768], [1.048, 4.494, 10.846], [1.808, 2.898, 5.976], [3.081, 8.616, 6.836], [0.749, 0.597, 17.59], [2.46, 9.124, 23.31], [6.054, 0.258, 19.654], [5.96, 9.122, 23.306], [4.253, 2.757, 17.411], [0.863, 6.823, 19.093], [5.834, 3.997, 15.646], [4.211, 2.725, 22.872], [5.911, 2.777, 19.29], [4.252, 1.532, 19.146], [2.737, 7.974, 18.967], [9.364, 4.068, 15.877], [4.213, 4.194, 21.481], [7.712, 4.193, 21.49], [5.911, 4.116, 17.659], [2.469, 6.681, 23.255], [5.707, 7.886, 18.791], [0.71, 4.197, 21.494], [7.71, 2.72, 22.877], [4.205, 5.439, 17.631], [4.251, 10.454, 17.851], [9.46, 6.68, 23.262], [4.198, 6.643, 19.229], [0.638, 1.829, 19.208], [2.407, 0.258, 19.654], [7.748, 0.457, 17.605], [2.43, 5.474, 19.65], [2.464, 3.873, 23.302], [7.714, 1.468, 21.291], [6.206, 9.605, 17.856], [4.219, 6.723, 21.296], [0.703, 1.471, 21.296], [0.447, 8.602, 18.289], [5.963, 5.312, 21.778], [0.708, 9.443, 21.496], [7.713, 6.721, 21.3], [1.62, 6.014, 17.277], [4.209, 9.442, 21.49], [9.458, 3.872, 23.31], [9.24, 4.294, 17.852], [2.621, 4.063, 17.746], [4.212, 7.974, 22.883], [2.282, 9.638, 17.898], [0.71, 7.976, 22.89], [9.46, 5.313, 21.786], [8.095, 8.46, 18.182], [5.962, 1.429, 23.242], [7.711, 7.973, 22.886], [4.209, 1.468, 21.29], [0.65, 3.498, 17.896], [7.713, 9.44, 21.492], [5.962, 6.678, 23.256], [9.5, 9.825, 17.49], [0.709, 2.725, 22.88], [9.324, 1.769, 14.295], [5.961, 10.556, 21.773], [0.712, 6.723, 21.304], [9.458, 9.124, 23.314], [2.459, 10.56, 21.779], [5.958, 3.871, 23.303], [7.54, 6.817, 19.152], [10.451, 6.106, 17.23], [9.324, 2.92, 19.434], [9.463, 5.834, 19.546], [2.459, 1.433, 23.247], [9.459, 10.56, 21.78], [7.7, 1.7, 19.174], [2.464, 5.313, 21.78], [2.554, 2.707, 19.317], [9.457, 1.43, 23.253], [9.485, 0.374, 19.596], [5.952, 5.499, 19.678], [6.166, 1.408, 14.819], [6.142, 6.137, 14.131], [10.185, 5.497, 13.551], [2.812, 8.935, 16.031], [3.365, 2.649, 13.107], [8.232, 1.536, 11.75], [6.143, 9.42, 15.942], [2.43, 3.849, 15.753], [8.426, 3.86, 10.804], [9.65, 9.67, 15.569], [0.725, 1.5, 14.854], [7.546, 5.568, 17.642], [9.085, 10.276, 13.595], [2.785, 1.688, 11.504], [3.839, 6.954, 14.74], [0.674, 5.07, 15.371], [7.715, 3.122, 14.92], [4.147, 2.65, 15.009]]}, "run_times": ["melt and quench of 2 cells with the learned potential PET-MAD, 64 runs (162 atoms): 2,402 to 5,779 s each on 4 vCPUs (AMD EPYC, Intel Xeon).", "r²SCAN relaxation, 122 runs (162 atoms): 155 to 1,559 s each on 16 vCPUs (AMD EPYC, Intel Xeon).", "HSE06 single point, 3 runs (162 atoms): 502 to 911 s each on 16 vCPUs (AMD EPYC, Intel Xeon)."]}